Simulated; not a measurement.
{"formula": "MgCN2", "space_group": "R-3m", "property": "point defect", "of": {"defect": "O on N's site"}, "method": {"name": "DD-RSH-CAM supercell at one k-point, with the atoms held where r²SCAN left them after a search in PBEsol, and corrected for its size", "program": "VASP 6.6.1, with our DFT code for the band gap and the permittivities, and pydefect 0.10.1 for the correction", "known_error": "Seventeen donors' levels were 0.19 eV from measured ones on average, but the six deeper than 0.1 eV were 0.4 off and the worst 1.7."}, "notes": ["Charges from +1 to −3 were calculated, in a supercell of 60 atoms whose images lie 9.5 Å apart. There, at one mean-value k-point, away from Γ, VASP relaxed 15 defect structures with PBEsol, and then, with r²SCAN, the best at each charge that the defect held. A relaxation stops, often at its first step in the second functional, once it is predicted to gain under 4 meV more in the first or 8 meV in the second, and that gain is counted. One that runs out of steps may have up to 50 meV left. The size correction (after Kumagai and Oba) uses a static permittivity of 6.1 to 12.1 by axis.", "Only the nearest neighbours are listed, so longer bonds may be left out.", "The remaining notes are on the crystal's structure and ground state.", "The gap in r²SCAN is typically 20 to 30% too narrow, by our tests."], "caution": "Some of these results are doubtful; see the notes after them.", "values": {"host_band_gap_eV": 6.73, "stable_charges": [1, -1, -2, -3], "further_charges_may_be_stable": true, "transition_levels": [{"charges": "+1/-1", "above_valence_band_eV": 4.1, "below_conduction_band_eV": 2.63}, {"charges": "-1/-2", "above_valence_band_eV": 5.57, "below_conduction_band_eV": 1.17}, {"charges": "-2/-3", "above_valence_band_eV": 5.99, "below_conduction_band_eV": 0.75}]}, "structure": {"cell": {"a": 3.264, "c": 14.125}, "sites": [["Mg", "3a", 0, 0, 0], ["C", "3b", 0, 0, 0.5], ["N", "6c", 0, 0, 0.4134]], "relaxed_in": "r²SCAN", "starting_structure": "a calculated one from the Materials Project"}, "ground_state": {"method": "r²SCAN", "program": "our DFT code", "energy_above_hull_meV_per_atom": 0, "magnetic_order": "none"}, "notes_on_the_results": {"notes": ["VASP then ran DD-RSH-CAM on five of the defect's structures and on the perfect cell, with the atoms held. Those are the states that were stable in r²SCAN or might become so, and the hybrid hasn't tested any other charge. The valence-band top is the perfect cell's highest level, moved by r²SCAN's step from its k-point to the true top, and the gap of 6.7 eV is DD-RSH-CAM's by our DFT code. DD-RSH-CAM's share of exact exchange falls from 100% at short range to 31% at long range, which is the inverse of the crystal's electronic permittivity, and is half way between at 0.3 Å.", "As the Fermi level rises through the gap, the defect's charge goes from +1 to −1, then −2, then −3. (+1/−1) lies 4.10 eV above the valence-band top and 2.63 eV below the conduction-band bottom. It takes more than one electron at once, but there the charge 0 lies 0.01 eV higher, so near that a negative U isn't shown. (−1/−2) lies 5.57 eV above the valence-band top and 1.17 eV below the conduction-band bottom. (−2/−3) lies 5.99 eV above the valence-band top and 0.75 eV below the conduction-band bottom.", "Counting from the valence-band top, the study from r²SCAN's energies, in HSE06's gap of 5.1 eV, has (+1/0) at 3.04 eV; (0/−1) at 3.18 eV; (−1/−2) at 4.51 eV. That puts (+1/0) 2.05 eV, (0/−1) 1.90 eV and (−1/−2) 0.57 eV below HSE06's conduction-band bottom.", "At a charge of +1, it has 1 C at 1.22 Å, where N had 1 C at 1.22 Å. At a charge of −1, it has 1 C at 1.37 Å and 1 Mg at 2.08 Å, where N had 1 C at 1.22 Å and 1 Mg at 2.20 Å, and 2 C atoms have moved 0.7 to 0.8 Å off their sites. At a charge of −2, with one unpaired electron and 56% of the atoms' spin on one C and one N, it has 1 C at 1.45 Å and 3 Mg at 2.05 to 2.24 Å, where N had 1 C at 1.22 Å and 3 Mg at 2.20 Å, and 2 C atoms have moved 0.8 to 0.9 Å off their sites. At a charge of −3, it has 1 C at 1.51 Å and 3 Mg at 2.03 to 2.25 Å, where N had 1 C at 1.22 Å and 3 Mg at 2.20 Å, and lies 0.3 Å off the site, and one C atom has moved 1.1 Å off its site.", "At a charge of −1, DD-RSH-CAM leaves a force of 1.2 eV/Å, net of any in the perfect cell, on an atom, so that state might gain up to some tenths of an eV by relaxing.", "In the study in r²SCAN, the last electron at a charge of −2 and −3 is bound hardly more deeply, if at all, than one that traps itself in the perfect crystal, which gains 0.82 eV with its self-interaction avoided. So it may belong or pass to the host, and those charges may not be stable.", "The remaining notes are on the crystal's structure and ground state.", "Learned potentials relaxed some other structures of this formula and put them higher, and DFT didn't calculate them, so one may still be lower."]}, "run_times": {"this_property": ["Our DFT code, r²SCAN DFPT permittivity and Born charges with their ground state (4 atoms, 196 k-points, 196-point k-mesh for the density and further k-points of its own for the field's response): 6 s on 4 vCPUs (AMD EPYC).", "Our DFT code, RPA@r²SCAN dielectric matrix at one q-point with its ground state (4 atoms, 16 k-points, 390 empty bands, 150 eV screening cutoff): 3 s on 4 vCPUs (AMD EPYC).", "Our DFT code, DD-RSH-CAM single point (4 atoms, 108 k-points): 3 s on 16 vCPUs (AMD EPYC).", "Our DFT code, DD-RSH-CAM's screened stand-in single point with band energies (4 atoms, 108 k-points, bands at 3 k-points): 7 s on 16 vCPUs (AMD EPYC).", "Our DFT code, r²SCAN single point (4 atoms, 196 k-points): 2 s on 4 vCPUs (AMD EPYC).", "Our DFT code, HSE06 single point with band energies (4 atoms, 108 k-points, bands at 3 k-points): 5 s on 16 vCPUs (AMD EPYC).", "Our DFT code, r²SCAN single point with band energies (4 atoms, 392 k-points, bands at 4 k-points): 2 s on 4 vCPUs (AMD EPYC).", "Our DFT code, r²SCAN DFPT Γ-point phonons, permittivity and Born charges with their ground state (4 atoms, 196 k-points, 196-point k-mesh for the density and further k-points of its own for the field's response): 5 s on 4 vCPUs (AMD EPYC).", "pydefect, finite-size charge corrections, 21 runs: 1 to 2 s each on 4 vCPUs (AMD EPYC), summing to 41 s.", "Its runs, timed or not, include those on the perfect crystal, and the semilocal search for the defect's structures."]}}